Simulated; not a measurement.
{"formula": "Sr2Pt4Ga3Al", "space_group": "P-4m2", "property": "surface energy and work function", "of": {"face": "(0 0 1)", "terminations": ["Ga, with 2 Pt at 1.39 Å beneath it as cut", "Sr, with Pt at 1.31 Å beneath it as cut"]}, "method": {"name": "r²SCAN on a slab", "program": "dft", "known_error": "In our r²SCAN tests, work functions were 0.2 eV too low on average and up to 0.7 (37 faces of 16 crystals), and five elements' mean surface energies within 21% of measurement; compounds' are untested."}, "notes": ["The surface stress is rough: in our test on one face of a metal, it went from 0.8 to 1.9 N/m with the mesh and the thickness.", "The cut breaks 22.0 Sr–Ga (3.27 Å), 22.0 Sr–Pt (3.41 Å) and 5.5 Pt–Ga (2.58 Å) bonds per nm², for the two new faces together.", "The slab's two sides differ, so its energy and stress are their means, and any pair of numbers is in the order of the terminations.", "The slab is bare and stoichiometric. A learned potential (PET-OMat) chose its cut and starting positions, from which r²SCAN relaxed it, with its middle held. A reconstruction may have been missed, and no other thickness was tried.", "The values leave out spin–orbit coupling."], "values": {"mean_surface_energy_J_per_m2": 1.07, "work_function_eV": [4.63, 2.05], "mean_tensile_surface_stress_averaged_over_directions_N_per_m": 1.1, "outer_atoms_move_out_from_slab_middle_A": [{"Ga": -0.07}, {"Sr": -0.11}]}, "structure": {"cell": {"a": 4.266, "c": 10.749}, "sites": [["Sr", "2g", 0, 0.5, 0.2477], ["Pt", "1a", 0, 0, 0], ["Pt", "1b", 0.5, 0.5, 0], ["Pt", "2g", 0, 0.5, 0.6303], ["Ga", "1c", 0.5, 0.5, 0.5], ["Ga", "2g", 0, 0.5, 0.8707], ["Al", "1d", 0, 0, 0.5]], "relaxed_in": "r²SCAN", "starting_structure": "a calculated one from the Alexandria database", "slab": {"atoms": 20, "thickness_A": 21.5, "surface_cell": {"a": 4.27, "b": 4.27, "gamma": 90.0}}}, "ground_state": {"method": "r²SCAN", "program": "dft", "energy_above_hull_meV_per_atom": 4, "magnetic_order": "none"}, "notes_on_the_results": {"notes": ["Another cut of this face gives 1.11 J/m², as the mean of its two sides."]}, "run_times": {"this_property": ["The learned potential PET-OMat, first guess at the structure, which DFT may not use (10 atoms): 13 s on 4 vCPUs (AMD EPYC).", "The learned potential PET-OMat, screening and relaxations of candidate slabs, 4 runs (at most 112 atoms): from 29 s (1 face) to 4.6 min (13 faces) on 16 vCPUs, summing to 6.5 min.", "r²SCAN relaxation in a fixed cell, 5 runs (cell with vacuum): from 38 s (20 atoms, 81 k-points, 4 steps) to 3.0 min (30 atoms, 36 k-points, 5 steps) on 16 vCPUs, summing to 8.0 min.", "r²SCAN single point, 9 runs: from 18 s (10 atoms, 1,183 k-points) to 2.7 min (30 atoms, 78 k-points, cell with vacuum) on 16 vCPUs, summing to 9.9 min.", "Together these used 6.5 vCPU-hours.", "These runs were for 5 cuts of its faces together."]}}